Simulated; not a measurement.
{"formula": "CdIn2O4", "space_group": "Fd-3m", "property": "the band gap in LAK, TASK, mTASK or HLE17, semilocal stand-ins for a hybrid", "method": {"name": "a meta-GGA made for gaps, starting from the crystal as relaxed in r²SCAN", "program": "VASP 6.6.1", "settings": {"functional": "mTASK"}, "run_in": "mTASK", "in_general": "Each meta-GGA is self-consistent on the ground state's structure and magnetic order, without spin–orbit coupling. Against measured gaps, our mean signed errors for s–p semiconductors and for insulators over 4.5 eV were: TASK +0.1 and −0.5 eV, mTASK +0.4 and +0.5, LAK −0.2 and −2.4, HLE17 −0.3 and −1.7, and r²SCAN −0.6 and −2.5. All were low for oxides with empty d shells, and TASK averaged −0.7 in oxides and fluorides. VASP gives the levels, and our own scripts find the band edges. Any check in GPAW calls Libxc through a wrapper of our own for LAK and HLE17, and makes some of its PAW files afresh.", "caveats": ["It is calculated as a normal spinel, with all the Cd on the tetrahedral sites. Real samples can be partly inverted."]}, "values": {"band_gap_in_mTASK_in_eV": 2.74, "excess_of_the_least_direct_gap_over_the_band_gap_in_mTASK_in_eV": 0.08}, "structure": {"origin_choice": 2, "cell": {"a": 9.201}, "sites": [["Cd", "8a", 0.125, 0.125, 0.125], ["In", "16d", 0.5, 0.5, 0.5], ["O", "32e", 0.2631, 0.2631, 0.2631]], "relaxed_in": "r²SCAN", "starting_structure": "a measured one from the Crystallography Open Database"}, "notes_on_the_results": {"notes": ["Band gap in mTASK, by VASP, on the structure that r²SCAN gave: 2.74 eV, indirect, from a point near k = (0.62, 0.62, 0.05) to Γ. The least direct gap is 2.82 eV, at Γ. Here k is in the reciprocal axes of the conventional cell.", "Band gap in r²SCAN itself, by our DFT code in the ground state: 1.57 eV, indirect, from L to Γ."]}, "run_times": {"this_calculation": ["VASP, mTASK ground state and band-edge search (14 atoms, 4×4×4 k-mesh): 7.2 min on 16 vCPUs (AMD EPYC)."]}}